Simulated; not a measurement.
{"title": "Diffusion of Ir through Ti₅Si₃, by Ti vacancies", "series": ["Guests in Ti₅Si₃, on the Ti site", "Ir in silicides, on a metal's site"], "method": "Plane-wave PAW DFT in our DFT code, in a neutral periodic cell of the ideal crystal, of fixed size, at 0 K, with no zero-point energy or spin–orbit coupling. The learned potential PET-OMat-S 1.0 proposed starting structures, and gives none of the values. r²SCAN relaxed them with quicker settings: a 2×2×2 k-mesh, a smearing of 0.2 eV, coarser grids, larger cores for a host's late metals, and plane waves that fade out around 390 eV. r²SCAN's energies are single points at those structures, on a 5×5×5 mesh (interpolated from a coarser one) with that cutoff at 570 eV and a search for lower electronic and magnetic states, and are extrapolated from a smearing of 0.1 eV to none. PBEsol, RPBE and optB86b-vdW gave single points on the coarse mesh, with spin only where r²SCAN has moments and with those structures stretched to each one's own lattice, and take r²SCAN's correction for the mesh.", "search": "The potential found 24 forms and tried 110 paths between them. r²SCAN then made 16 relaxations, screened the saddles that could matter by single points, and made 9 climbing-image elastic bands, from bent starts. No saddle's vibrations were calculated. The search allows one vacancy, within 5.7 Å of the guest, and at most one host atom on a wrong site, so it leaves out clusters of vacancies. This is diffusion through the perfect lattice, while in a real film grain boundaries are often much faster.", "definitions": "The migration barrier is the highest saddle of the lowest path found on which the guest can travel without end, over the defect's lowest form. The pair has to travel as a whole, so the vacancy must also get round the guest, or leave it and come back. A binding energy is positive where the two attract. The activation energies are the highest saddle over the lone guest on its site, with and without the cost of making the vacancy, and hold at low temperature while few guests are paired. But where a vacancy costs less than the binding energy, most guests on these sites are paired in equilibrium, so the one with equilibrium vacancies counts from the pair, and equals the migration barrier. Clusters aren't allowed for. A guest that prefers another sort of site has to pay that difference too. A removed host atom goes to a reservoir at either of two limits. Each is where the host meets that pure element (hexagonal close-packed Ti; diamond-cubic Si) or, if that comes first, where the other element's vacancies cost nothing. Each method has its own limits, which are named as in r²SCAN. These are outer bounds, which ignore antisites, the host's other compounds and any that the guest would form. A relaxation volume is by how much the defect would swell the crystal at a fixed shape (which the bulk modulus also assumes), and directions are on the conventional cell's three axes.", "known_errors": "Against measurements, the main method's activation energies with equilibrium vacancies, taken at a pure element's chemical potential or midway between the two and not at these records' narrower limits, were 51% off on average (2.25 eV, and at worst 101% too high, for Mo in MoSi₂) for 10 cases in TiC, ZrC, NbC, NiAl, MoSi₂, TiSi₂, CoSi₂ and TiN, and 9 were too high. That misses our mark for the values. The other functionals erred alike. The cell's size and the search's limits explain a part. The rest, which wasn't tested, is probably that real samples are off stoichiometry, and diffuse by clusters of defects or along boundaries. So diffusion in a real film may be many decades faster. The barrier wasn't checked apart from the other terms. In tests, a final mesh 1.6 times as dense moved 9 barriers by 0.01 eV on average (0.4% of their size, and 0.03 eV at most), and 21 vacancies' formation energies by 0.03 eV on average (1.4% of their size, and 0.13 eV at most). Cells of twice the size moved 14 barriers by 0.09 eV on average (3.0% of their size, and 0.39 eV at most), and 12 vacancies' formation energies by 0.07 eV on average (2.3% of their size, and 0.29 eV at most). VASP in our DFT code's place moved 7 barriers by 0.01 eV on average (0.3% of their size, and 0.02 eV at most), and 4 vacancies' formation energies by 0.01 eV on average (0.3% of their size, and 0.02 eV at most). The search can miss a lower path or form. Of 53 routes that a test searched again, twice as hard and with other potentials, 4 ended with a saddle or a resting form over 0.1 eV lower, and 2 with one that much higher, by up to 23% of the barrier. Binding energies are less sure in proportion. The denser mesh moved 7 of them by 0.03 eV on average (9% of their size, and 0.06 eV at most), and the larger cells moved 10 by 0.04 eV (10%, and 0.14 eV at most).", "host": {"name": "Ti₅Si₃", "structure": "Mn₅Si₃ type", "space_group": "P6_3/mcm (193)", "r²SCAN lattice constants, Å": [7.444, 7.444, 5.113], "r²SCAN bulk modulus, GPa": 148, "supercell": "144 sites, at least 12.89 Å from their images", "formation energy, eV per atom": {"r²SCAN": -0.81, "PBEsol": -0.84, "RPBE": -0.75, "optB86b-vdW": -0.78}, "r²SCAN chemical potentials, in eV from the pure elements'": {"Ti-rich": {"Ti": 0.0, "Si": -2.17}, "Si-rich": {"Ti": -1.3, "Si": 0.0}}}, "values": {"migration barrier, eV": {"r²SCAN": 3.01, "PBEsol": 3.04, "RPBE": 2.77, "optB86b-vdW": 2.97}, "vacancy's formation energy, eV": {"against pure Ti": {"r²SCAN": 2.86, "PBEsol": 3.0, "RPBE": 2.67, "optB86b-vdW": 2.82}, "Ti-rich": {"r²SCAN": 2.86, "PBEsol": 3.0, "RPBE": 2.67, "optB86b-vdW": 2.82}, "Si-rich": {"r²SCAN": 1.56, "PBEsol": 1.66, "RPBE": 1.47, "optB86b-vdW": 1.58}}, "activation energy with equilibrium vacancies, eV": {"Ti-rich": {"r²SCAN": 5.57, "PBEsol": 5.68, "RPBE": 5.14, "optB86b-vdW": 5.45}, "Si-rich": {"r²SCAN": 4.27, "PBEsol": 4.34, "RPBE": 3.94, "optB86b-vdW": 4.2}}, "binding energy of the lowest pair, eV": {"r²SCAN": 0.3, "PBEsol": 0.36, "RPBE": 0.31, "optB86b-vdW": 0.34}, "activation energy at a fixed concentration of vacancies, eV": {"r²SCAN": 2.71, "PBEsol": 2.68, "RPBE": 2.47, "optB86b-vdW": 2.62}, "the path's highest hop that moves the guest": {"in which": "the guest moves 2.34 Å", "its top over the lowest pair, eV": {"r²SCAN": 2.67, "PBEsol": 2.71, "RPBE": 2.36, "optB86b-vdW": 2.52}}, "directions": "That barrier is for travel along [0 0 1] or any equivalent. A vacancy that goes further than 5.7 Å from the guest wasn't tried, and might open more directions at that barrier.", "migration barrier in all three dimensions (an upper bound), eV": {"r²SCAN": 3.48, "PBEsol": 3.55, "RPBE": 3.15, "optB86b-vdW": 3.32}, "agreement": "r²SCAN, PBEsol, RPBE and optB86b-vdW put the migration barrier from 2.77 to 3.04 eV, a spread of 9% of r²SCAN's value."}, "rates": {"about": "Each is log₁₀ of a rate in s⁻¹, as ν exp(−E/kT) with that functional's energy. ν is 5.6 THz, the frequency in a sine-shaped well of the limiting hop's r²SCAN height, length and mass. That leaves out the entropy and the number of equivalent hops, which can add two or more decades, and an error of 0.1 eV is 0.75 decades at 400 °C.", "one pair's passages over the highest saddle": {"100 °C": {"r²SCAN": -27.9, "PBEsol": -28.3, "RPBE": -24.7, "optB86b-vdW": -27.3}, "400 °C": {"r²SCAN": -9.8, "PBEsol": -10.0, "RPBE": -8.0, "optB86b-vdW": -9.5}, "800 °C": {"r²SCAN": -1.4, "PBEsol": -1.5, "RPBE": -0.3, "optB86b-vdW": -1.2}}}, "the lowest form, in r²SCAN": {"form": "The guest is on a site of Ti, 0.11 Å from its centre. Empty site: Ti (2.4 Å from the guest).", "guest's nearest atoms' distances, Å": {"Si": [2.5, 2.5, 2.5, 2.63, 2.63, 2.63], "Ti": [2.6, 3.1, 3.1, 3.1, 3.18, 3.18, 3.18]}, "guest's moment, μB": 0.01, "relaxation volume, Å³": -12.7, "atoms around the guest (x y z from it, Å)": "Si -0.76 2.09 -1.15; Si 2.19 -0.39 -1.15; Si -1.43 -1.70 -1.15; Ti 0.00 0.00 2.60; Si -2.25 -0.39 1.30; Si 0.79 2.14 1.30; Si 1.46 -1.75 1.30; Ti 1.89 2.16 -1.17; Ti 0.92 -2.72 -1.17; Ti -2.82 0.56 -1.17; Ti 2.81 0.54 1.39; Ti -1.87 2.16 1.39; Ti -0.94 -2.70 1.39"}, "the highest saddle, in r²SCAN": {"on a hop in which": "an atom of Ti moves 3.13 Å", "that atom's nearest atoms' distances, Å": {"Si": [2.38, 2.43, 2.45], "Ti": [2.65], "Ir": [2.7]}, "guest's nearest atoms' distances, Å": {"Si": [2.47, 2.55, 2.57, 2.58, 2.63, 2.66], "Ti": [2.58, 2.7, 3.07, 3.09, 3.09, 3.2]}, "guest's moment, μB": 0.04, "relaxation volume, Å³": -3.1, "atoms around the guest (x y z from it, Å)": "Si -1.38 -1.65 -1.21; Si -2.20 -0.31 1.26; Si 2.33 -0.45 -0.99; Ti 0.05 0.10 2.57; Si 1.52 -1.68 1.24; Si 0.82 2.21 1.16; Si -0.86 2.27 -1.09; Ti 1.00 1.17 -2.22; Ti -0.88 -2.63 1.33; Ti 0.97 -2.66 -1.23; Ti -2.76 0.62 -1.25; Ti -1.84 2.24 1.36; Ti 2.86 0.65 1.35"}, "path": {"about": "Energies here are r²SCAN's with the quicker settings, over form A, which is the lowest with the final ones. These hops can be repeated without end, and each round advances the guest by 2.56 Å along [0 0 1] on average.", "forms": {"A": {"energy, eV": 0.0, "form": "The guest is on a site of Ti, 0.11 Å from its centre. Empty site: Ti (2.4 Å from the guest)."}, "B": {"energy, eV": 0.77, "form": "The guest is on a site of Ti, 0.03 Å from its centre. Empty site: Ti (3.1 Å from the guest)."}}, "hops": [{"from": "A", "to": "B", "in which": "an atom of Ti moves 3.13 Å", "top, eV": 3.02}, {"from": "B", "to": "B", "in which": "an atom of Ti moves 3.23 Å", "top, eV": 2.81}, {"from": "B", "to": "A", "in which": "an atom of Ti moves 3.13 Å", "top, eV": 3.02}, {"from": "A", "to": "A", "in which": "the guest moves 2.34 Å", "top, eV": 2.69}]}, "run_times": ["r²SCAN relaxation of the perfect supercell, in our DFT code (144 atoms): 132 s on 16 vCPUs (AMD EPYC).", "r²SCAN single points at the full cutoff, on the fine mesh with a search for lower electronic states, and on the coarse mesh, in our DFT code, 5 runs (143 to 144 atoms): 2,922 to 8,287 s each on 32 vCPUs (AMD EPYC, Intel Xeon).", "single points in PBEsol, RPBE, optB86b-vdW, in our DFT code, 3 runs (143 to 144 atoms): 362 to 4,872 s each on 8 vCPUs (AMD EPYC, AMD EPYC 9755, Intel Xeon).", "relaxations of a reference crystal or molecule in each functional, in our DFT code, 8 runs (1 to 16 atoms): 8 to 64 s each on 8 vCPUs (AMD EPYC).", "a search for forms and paths with the learned potential PET-OMat-S 1.0, which only proposes structures (143 atoms): 1,188 s on 8 vCPUs (AMD EPYC).", "a stretch of the search for the lowest path, which is many r²SCAN relaxations and elastic bands, in our DFT code, 8 runs (143 atoms): 2,731 to 5,457 s each on 16 vCPUs (AMD EPYC, Intel Xeon).", "a stretch of the search for the lowest path, which is many r²SCAN relaxations and elastic bands, in our DFT code (143 atoms): 303 s on one H100.", "r²SCAN single points at the full cutoff, on the fine mesh with a search for lower electronic states, and on the coarse mesh, in our DFT code, 6 runs (143 atoms): 202 to 213 s each on one H100.", "single points in PBEsol, RPBE, optB86b-vdW, in our DFT code (143 atoms): 276 s on one H100.", "a search for single sites' forms with the learned potential PET-OMat-S 1.0, which only proposes structures, 2 runs (143 to 144 atoms): 112 to 348 s each on 4 vCPUs (AMD EPYC, Intel Xeon).", "r²SCAN relaxations of one site, in our DFT code, 2 runs (143 to 144 atoms): 743 to 1,267 s each on 8 vCPUs (AMD EPYC)."]}